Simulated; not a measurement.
{"formula": "Eu2MnSi2O7", "space_group": "P-42_1m", "property": "electronic permittivity and Born charges", "method": {"name": "HSE06 perturbation theory, with the ions held, on the structure from r²SCAN+U (U = 1.7 eV on Mn), in its magnetic order", "program": "dft", "known_error": "In our tests of HSE06 on 15 magnetic insulators, beside four in which it gave no value or didn't finish, the electronic permittivity was typically 6% from the measured one, and no crystal's mean error was much over 10%, except in two compounds of Eu, whose values were 20 and 51% too high."}, "notes": ["The indices and the reflectance, at normal incidence, hold well below the gap and above the vibrations, and the polarisability is by Clausius and Mossotti's relation. A single permittivity is a mean over directions, and the single index and the reflectance follow from the mean electronic permittivity. The principal indices are listed lowest first, and the birefringence is their spread.", "Tensors have x along a and y in the plane of a and b, and a Born tensor is that of the atom at its site's listed position, with a row for each direction of the field. An element's sites are numbered in the structure's order.", "The structure's stability wasn't tested in HSE06.", "The remaining notes are on the crystal's structure and ground state.", "r²SCAN can make the volume of a compound of divalent Eu 5% too small.", "r²SCAN puts europium's filled 4f states too high, so the real gap may be much wider than r²SCAN's.", "r²SCAN+U can choose the wrong magnetic order, or give one to a crystal that really has none."], "caution": "Some of these results are doubtful; see the notes after them.", "structure": {"cell": {"a": 8.128, "c": 5.141}, "sites": [["Eu", "4e", 0.1656, 0.6656, 0.4934], ["Mn", "2a", 0, 0, 0], ["Si", "4e", 0.3628, 0.8628, 0.0611], ["O", "2c", 0, 0.5, 0.8363], ["O", "4e", 0.3589, 0.8589, 0.7495], ["O", "8f", 0.0784, 0.1958, 0.79]], "relaxed_in": "r²SCAN+U (U = 1.7 eV on Mn)", "starting_structure": "a measured one from the Crystallography Open Database"}, "values": {"electronic_permittivity": 3.03, "refractive_index": 1.74, "principal_refractive_indices": [1.738, 1.743, 1.743], "birefringence": 0.005, "reflectance_below_the_gap": 0.073, "electronic_polarisability_Å3_per_formula_unit": 16.4, "electronic_permittivity_tensor": [[3.04, 0, 0], [0, 3.04, 0], [0, 0, 3.02]], "born_charges_e": [{"site": "Eu", "mean": 2.54, "tensor": [[2.54, 0.29, -0.15], [0.29, 2.54, -0.15], [-0.11, -0.11, 2.54]]}, {"site": "Mn", "mean": 2.13, "tensor": [[2.35, 0.02, 0], [-0.02, 2.35, 0], [0, 0, 1.68]]}, {"site": "Si", "mean": 3.0, "tensor": [[2.94, 0.04, -0.01], [0.04, 2.94, -0.01], [0.01, 0.01, 3.14]]}, {"site": "O1", "mean": -2.0, "tensor": [[-2.17, 0.75, 0], [0.75, -2.17, 0], [0, 0, -1.66]]}, {"site": "O2", "mean": -1.85, "tensor": [[-1.62, -0.12, -0.06], [-0.12, -1.62, -0.06], [-0.02, -0.02, -2.31]]}, {"site": "O3", "mean": -1.88, "tensor": [[-1.76, -0.2, 0.09], [-0.25, -2.18, -0.05], [0.08, 0.04, -1.69]]}]}, "ground_state": {"method": "r²SCAN+U", "program": "dft", "energy_above_hull_meV_per_atom": 0, "magnetic_order": "ferrimagnetic"}, "notes_on_the_results": {"notes": ["Where the gap without exact exchange is narrow or closed, as it is here, HSE06's electronic permittivity can be far off.", "The remaining notes are on the crystal's structure and ground state.", "The lowest calculated mixture of competing phases rests on the fitted energy of Mn, with which that metal's compounds are usually off by 0.1 eV for each of its atoms, and seldom by over 0.3. Alloys and other metal-rich compounds of Mn are left out in r²SCAN+U, and one of them might lower the mixture.", "Going by its formulas, the lowest mixture of competing phases holds more trivalent Eu than the crystal does. r²SCAN binds that ion too weakly, and so puts the crystal too low against that mixture."]}, "run_times": {"this_property": ["HSE06 single point (24 atoms, 24 k-points, spin-polarised): 5.0 min on 16 vCPUs (AMD EPYC).", "HSE06 DFPT permittivity and Born charges with their ground state (24 atoms, 24 k-points, further k-points of its own for the field's response, spin-polarised): 7.8 min on 32 vCPUs (AMD EPYC).", "Together these used 5.5 vCPU-hours."]}}